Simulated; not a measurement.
{"formula": "Co2Mn3O8", "space_group": "Pmn2_1", "property": "refractive index and optical absorption", "method": {"name": "r²SCAN+U by independent particles, moved to HSE06's gap, without excitons, local fields, phonons or spin–orbit coupling", "program": "dft", "known_error": "We have no test on magnets, and in our tests on 54 other crystals with direct gaps over 1.2 eV, it missed the refractive index measured below the gap by 3% on average."}, "notes": ["In a magnet one shift for all transitions is crude, and those within an ion's own shell, which colour many such crystals, are missing.", "The onsets share the error of HSE06's gap. In our tests on 44 magnetic insulators of 3d metals, HSE06 missed the measured gap, mostly an edge of absorption, by 0.7 eV on average, and was usually too wide.", "Coordinates of k are in the reciprocal axes of the conventional cell.", "The remaining notes are on the crystal's structure and ground state.", "In our tests on oxides, the gap in r²SCAN with a U missed measured ones by 0.5 eV on average, and was about as often too wide as too narrow.", "r²SCAN+U can choose the wrong magnetic order, or give one to a crystal that really has none."], "values": {"refractive_index_at_long_wavelengths": 2.52, "electronic_permittivity": 6.35, "refractive_index_at_589_nm": 2.78, "refractive_index_at_589_nm_by_polarisation": {"along a": 2.82, "along b": 2.89, "along c": 2.63}, "birefringence_at_long_wavelengths": 0.184, "birefringence_at_589_nm": 0.26, "abbe_number": null, "onset_of_direct_absorption_at_1_per_μm_eV": 2.44, "onset_above_band_gap_eV": 0.08, "onset_of_direct_absorption_at_10_per_μm_eV": 2.7, "direct_absorption_at_589_nm_per_μm": 0, "efficiency_of_an_ideal_solar_cell_0.5_μm_thick_by_direct_absorption_percent": 13.1}, "structure": {"cell": {"a": 5.745, "b": 4.915, "c": 9.324}, "sites": [["Co", "2a", 0, 0.1712, 0], ["Co", "2a", 0, 0.173, 0.3958], ["Mn", "2a", 0, 0.8235, 0.6826], ["Mn", "4b", 0.2405, 0.6667, 0.1846], ["O", "2a", 0, 0.1582, 0.7901], ["O", "2a", 0, 0.493, 0.5771], ["O", "2a", 0, 0.5411, 0.0706], ["O", "2a", 0, 0.8099, 0.2929], ["O", "4b", 0.2216, 0.016, 0.5657], ["O", "4b", 0.237, 0.655, 0.7881]], "relaxed_in": "r²SCAN+U (U = 2.3 eV on Co and 1.7 eV on Mn)", "starting_structure": "a measured one from the Crystallography Open Database"}, "ground_state": {"method": "r²SCAN+U", "program": "dft", "energy_above_hull_meV_per_atom": 0, "magnetic_order": "ferrimagnetic"}, "notes_on_the_results": {"notes": ["Every transition is moved up by 0.86 eV, which makes the least direct gap 2.43 eV, as in HSE06. The band gap in HSE06 is 2.37 eV, and without phonons nothing is absorbed between the two.", "The transition across r²SCAN+U's least direct gap, at a point near k = (0.46, 0.44, 0), is weak: its Kane energy 2|p|²/m is 0.04 eV, as a mean over polarisations (0.04 along a, 0.02 along b and 0.07 along c). Several states lie at each end, and the Kane energy is summed over those at one end. The first transition at that point whose mean Kane energy is 1 eV or more lies 1.93 eV higher.", "The polarisations' onsets lie close together: their spread, from where one reaches 1 per μm to where all do, is 0.02 eV.", "Up to 9 eV, the mean ε₂, smoothed, has a peak of 8.3 at 5.9 eV.", "The mean index rises by 0.4406 from 656 to 486 nm, for an Abbe number of 4.1, which doesn't count, since the crystal absorbs at or near those wavelengths.", "Sunlight (AM1.5G) offers 8.0 mA/cm² above the band gap of 2.37 eV, of which a film 500 nm thick on a mirror, with no reflection at its front, absorbs 6.9 by direct transitions. With only the radiative loss of a perfect absorber with that gap, a film's efficiency would be 13.1%."]}, "run_times": {"this_property": ["HSE06 single point with band energies (26 atoms, 32 k-points, bands at 2 k-points, spin-polarised): 6.8 min on 16 vCPUs (Intel Xeon).", "r²SCAN+U single point with independent-particle optics, 2 runs (26 atoms, 144 k-points, spin-polarised): 2.4 min (1 k-point for the optics, 85 empty bands) and 20 min (114 empty bands) on 16 vCPUs (AMD EPYC).", "Together these used 7.8 vCPU-hours."]}}